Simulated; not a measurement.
{"formula": "Rb2AuF6", "space_group": "C2/m", "property": "relaxed structure and formation energy", "method": {"name": "r²SCAN", "program": "our DFT code", "known_error": "On oxides and halides in our tests, it missed measured formation enthalpies by 0.07 eV per atom and volumes by 1% on average. Its competing phases and elements may have used any of our builds. Put on one zero, their energies agreed within 0.13 meV per atom in nine of ten, but about one magnetic run in fifty ended in another state."}, "notes": ["A learned potential took the relaxation's first steps, and DFT finished it. No distortion of lower symmetry was looked for, except any that an order of spins or orbitals brings, so the crystal may be unstable against one.", "The values with spin–orbit coupling rest on a further run, with no atom moved and the spins started along c. All the others leave it out. In our tests on six compounds, our DFT code and VASP differed by 0.01 eV per atom on average in the coupling's effect on the formation energy.", "The hull is built from a list of measured and predicted phases of these elements, in the same method. Most of those were relaxed by a learned potential and then loosely by DFT, which in a few left the potential's cell as it was.", "In our tests the cohesive energies of 22 transition metals missed by 0.4 eV per atom on average, and a compound carries its elements' errors in proportion.", "A label such as F1 counts that element's sites, in the structure's order.", "The formation energy is relative to bcc Rb, fcc Au and F₂ molecules.", "Its gap is called direct or indirect in the zone of the magnetic cell, which is twice as large as the crystal's primitive cell and folds its bands.", "r²SCAN can choose the wrong magnetic order, or give one to a crystal that really has none."], "caution": "Some of these results are doubtful; see the notes after them.", "structure": {"cell": {"a": 10.746, "b": 5.869, "c": 4.772, "beta": 89.87}, "sites": [["Rb", "4i", 0.3278, 0, 0.7151], ["Au", "2a", 0, 0, 0], ["F", "4i", 0.1755, 0, 0.2217], ["F", "8j", 0.0735, 0.2396, 0.7728]], "relaxed_in": "r²SCAN", "before_relaxation": {"source": "a calculated one from the Alexandria database", "space_group": "C2/m", "cell": {"a": 10.979, "b": 6.012, "c": 4.92, "beta": 90.42}, "sites": [["Rb", "4i", 0.3268, 0, 0.7176], ["Au", "2a", 0, 0, 0], ["F", "4i", 0.1759, 0, 0.219], ["F", "8j", 0.0724, 0.239, 0.7757]]}}, "values": {"formation_energy_eV_per_atom": -2.069, "energy_above_hull_meV_per_atom": 0, "cohesive_energy_eV_per_atom": 3.2, "band_gap_eV": 1.17, "gap_is_direct": false, "least_direct_gap_eV": 1.19, "density_g_per_cm3": 5.32, "volume_Å3_per_atom": 16.72, "magnetic_order": "antiferromagnetic", "kind_of_order_is_decided_in_this_method": true, "net_moment_μB_per_formula_unit": 0.0, "formation_energy_with_spin_orbit_eV_per_atom": -2.09, "band_gap_with_spin_orbit_eV": 1.13, "dimensions_of_bonding": 3, "is_polar": false, "nearest_neighbours_Å": {"Au–F": 1.94, "Rb–F": 2.87}, "neighbours": {"Rb": "12 F at 2.87 to 3.08 Å [RbF₁₂ anticuboctahedron]", "Au": "6 F (4 at 1.94 and 2 at 2.16 Å)", "F1": "1 Au at 2.16 Å and 4 Rb (1 at 2.87, 1 at 2.92 and 2 at 2.95 Å)", "F2": "1 Au at 1.94 Å and 4 Rb at 2.98 to 3.08 Å"}, "shortest_distances_of_other_pairs_Å": {"Rb–Au": 3.73, "Rb–Rb": 3.95}, "lowest_mixture_of_other_formulas": [{"formula": "RbAuF6", "space_group": "R-3", "share_of_atoms": 0.444, "formation_energy_eV_per_atom": -1.707, "structure_is_from": "our own calculations"}, {"formula": "RbAuF4", "space_group": "I4/mcm", "share_of_atoms": 0.333, "formation_energy_eV_per_atom": -1.954, "structure_is_from": "the Materials Project"}, {"formula": "RbF", "space_group": "Fm-3m", "share_of_atoms": 0.222, "formation_energy_eV_per_atom": -2.87, "structure_is_from": "the Materials Project"}], "energy_above_that_mixture_meV_per_atom": -21}, "notes_on_the_results": {"notes": ["Another structure of this formula, one built by analogy with a form of Rb₂CuF₆, in space group I4/mmm, lies 15 meV per atom above the crystal.", "The relaxed crystal is itself among the listed phases, one from Alexandria.", "Without a U, the gap in r²SCAN of a compound with moments on an open d shell can be several times too narrow."]}, "run_times": {"relaxation_and_ground_state": ["The learned potential PET-MAD, first guess at the structure, which DFT may not use (9 atoms): 18 s on 4 vCPUs (AMD EPYC).", "Our DFT code, r²SCAN single point, 7 runs: from 7 s (9 atoms, 72 k-points, light settings) to 17 s (18 atoms, 32 k-points, spin-polarised, light settings) on 4 vCPUs (Intel Xeon), summing to 90 s.", "Our DFT code, r²SCAN single point, 4 runs (spin-polarised): from 6 s (18 atoms, 32 k-points, light settings) to 14 s (18 atoms, 128 k-points) on 16 vCPUs, summing to 35 s.", "Our DFT code, r²SCAN relaxation (9 atoms, 120 k-points, spin-polarised, 8 steps): 9 s on 16 vCPUs (Intel Xeon).", "Our DFT code, r²SCAN single point with band energies, 4 runs (18 atoms, spin-polarised): from 6 s (24 k-points, bands at 13 k-points) to 19 s (128 k-points, bands at 92 k-points) on 16 vCPUs, summing to 49 s.", "Our DFT code, r²SCAN+SOC single point with band energies (18 atoms, 24 k-points, bands at 13 k-points): 13 s on 16 vCPUs (AMD EPYC).", "Together these used 35 vCPU-minutes."]}}